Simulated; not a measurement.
{"title": "C₃H₈(g) → CH(CH₃)₂* + H*, at an adatom and the nearest rest atom (bare Ga and bare N) on GaN(000-1)-2×2 with Ga adatoms", "sort": "dissociative adsorption", "process": "epitaxy on GaN from the vapour, or its doping, pretreatment or contamination", "equation": "C₃H₈(g) → CH(CH₃)₂* + H*", "surface": "GaN(000-1)-2×2 with Ga adatoms: the face that ends in N, with one adatom over a hollow and one rest atom in each 2×2 unit. It is clean. The site is an adatom and the nearest rest atom (Ga and N), which are bare. In the equation, * marks a group on the surface.", "molecules": ["propane"], "series": [{"series": "dissociative adsorption, as the reaction changes (crystal: GaN; face: (000-1)-2×2 with metal adatoms; cover of the other sites: none; at an adatom and the nearest rest atom (bare Ga and bare N))", "what_changes": "the reaction", "here": "C₃H₈(g) → CH(CH₃)₂* + H*"}, {"series": "dissociative adsorption, as the face changes (reaction: C₃H₈(g) → CH(CH₃)₂* + H*; crystal: GaN; cover of the other sites: none)", "what_changes": "the face", "here": "(000-1)-2×2 with metal adatoms, at an adatom and the nearest rest atom (bare Ga and bare N)"}, {"series": "dissociative adsorption, as the crystal changes (reaction: C₃H₈(g) → CH(CH₃)₂* + H*; face: (000-1)-2×2 with metal adatoms; cover of the other sites: none; site: an adatom and the nearest rest atom)", "what_changes": "the crystal", "here": "GaN, at an adatom and the nearest rest atom (bare Ga and bare N)"}], "method": {"slab": "The slab has 8 atomic layers, and was built at the bulk's r²SCAN+rVV10 lattice constants. Its lowest two layers are held, as is the underside's ending of H on three dangling bonds in four and NH₃ on the fourth. The top's reconstruction and cover were chosen, and weren't tested against others. For this record DFT relaxed all but the 45 held atoms of the slab's 120 (Ga₅₁N₅₁H₁₈), in a periodic cell of 11.01 by 11.01 Å at 120° (1.05 nm²) that is 27.5 Å high.", "dft": "Plane-wave PAW DFT in our DFT code, with a cutoff of 510 eV (around which the plane waves fade out), a 2×2 mesh of k-points shifted from Γ by 0.5 and 0.5 of a step, Gaussian smearing of 0.02 eV and a dipole correction. Each gas is one molecule in a box, at the same cutoff. Structures were converged on r²SCAN+rVV10's own forces, to 0.03 eV/Å unless a doubt says otherwise, by our optimiser, in which a learned potential only chooses the next point. Each energy is then a single point with a search for lower electronic states, magnetic ones included. The values in HSE06-D3(BJ), rev-vdW-DF2 and RPBE are such single points on r²SCAN+rVV10's structures, and not those methods' own minima or saddles. RPBE has no dispersion term, so can put a state that dispersion binds, as it does a large adsorbed molecule, far too high.", "search": "Paths were searched with the potential PET-MAD (PET-MAD-S 1.6, learned from r²SCAN without spin), with D3(BJ) added. From 2 choices of reacting atoms it relaxed 96 poses with the bonds half made, tried to climb from 3 of them to saddles, and drove the bonds from 10 other starts, and found 10 paths, repeats included. The choices were of these sorts: CH(CH₃)₂ goes to the Ga adatom and H to the N rest atom; CH(CH₃)₂ goes to the N rest atom and H to the Ga adatom. 3 of the lowest paths were then tried in DFT. The record gives one that runs downhill from the gas if there is one, and otherwise the lowest, preferring those without side reactions. Each saddle has a negative curvature in DFT, and was followed down on both sides. A lower path, or another reaction altogether, may exist. Any barrier between the gas and the path's start wasn't searched for in DFT.", "zero_point_terms": "They are harmonic, from the vibrations of 19 atoms at and around the reacting bonds, with all the others held. Each is for r²SCAN+rVV10's own states, and needn't suit a method whose value is between others.", "warnings": "The optimiser's points go through the program's interface for dynamics, which can warn of a trajectory's energy whenever the search jumps to an unrelated structure. A real change of electronic state at a given structure shows against its single point, and is then listed as a doubt."}, "known_errors": ["This sort of step missed our check against measurements. Against 3 measured activation energies of hydrides' and HCl's sticking on Si(001) and Ge(001), with zero-point terms added and the lowest of our mechanisms for each, r²SCAN+rVV10 was off by 0.33 eV on average (98% of their mean size), and too low in each. On the same structures the error was 0.26 eV (77%) in HSE06-D3(BJ), 0.21 eV (62%) in rev-vdW-DF2, 0.19 eV (57%) in RPBE. An apparent activation energy of sticking is only a rough measure of the saddle's energy from the gas.", "In 94 random steps of this kind, a second search with two to four times the tries found a path more than 0.1 eV lower, or one with no barrier, in 6, where barriers averaged 1.0 eV. Six slower ones hadn't ended, and neither search can find a mechanism that wasn't among its routes.", "On our structures, mostly of non-metals, VASP's single points repeated 133 of r²SCAN+rVV10's barriers to 0.008 eV on average (1% of their mean size), and 159 reaction energies to 0.012 eV (1%). A finer k-mesh moved such values by under 0.01 eV on average (under 1%), and by 0.17 eV at most.", "Energies are electronic ones, extrapolated to no smearing, with no zero-point, thermal or entropy terms and no spin–orbit coupling. They hold for this slab and coverage, and the slab's size wasn't varied for this case."], "reacting_bonds": {"site_and_mechanism": "CH(CH₃)₂ goes to the Ga adatom and H to the N rest atom", "bonds_to_form": ["C121–Ga119", "H130–N4"], "bonds_to_break": ["C121–H130"]}, "outcome": "One saddle was found on the path.", "values": [{"quantity": "barrier", "definition": "The energy of the saddle less that of the adsorbed complex. The path itself starts 0.07 eV above the latter, and no barrier between those two was calculated.", "eV": {"r²SCAN+rVV10": 1.11, "HSE06-D3(BJ)": 1.09, "rev-vdW-DF2": 1.06, "RPBE": 1.29}, "agreement": "The slab's 3 methods with dispersion span 0.05 eV, or 5% of r²SCAN+rVV10's value.", "zero_point_term_to_add_eV": {"r²SCAN+rVV10": -0.14}}, {"quantity": "saddle's energy from the gas", "definition": "The energy of the saddle less that of the reactants apart. It's negative where the saddle lies below the gas's level.", "eV": {"r²SCAN+rVV10": 0.62, "HSE06-D3(BJ)": 0.55, "rev-vdW-DF2": 0.68, "RPBE": 1.48}, "agreement": "The slab's 3 methods with dispersion agree on the sign, and span 0.13 eV, or 21% of r²SCAN+rVV10's value. RPBE, without dispersion, has the same sign as r²SCAN+rVV10.", "zero_point_term_to_add_eV": {"r²SCAN+rVV10": -0.14}}, {"quantity": "reverse barrier", "definition": "The energy of the saddle less that of the path's end.", "eV": {"r²SCAN+rVV10": 3.21, "HSE06-D3(BJ)": 3.36, "rev-vdW-DF2": 3.06, "RPBE": 3.42}, "agreement": "The slab's 3 methods with dispersion span 0.30 eV, or 9% of r²SCAN+rVV10's value.", "zero_point_term_to_add_eV": {"r²SCAN+rVV10": -0.18}}, {"quantity": "largest rise", "definition": "Each method's own largest rise from one state to a later one, between the reactants and the products, among the states that it calculated. In r²SCAN+rVV10 it's from the adsorbed complex to the saddle.", "eV": {"r²SCAN+rVV10": 1.11, "HSE06-D3(BJ)": 1.09, "rev-vdW-DF2": 1.06, "RPBE": 1.48}, "agreement": "The slab's 3 methods with dispersion span 0.05 eV, or 5% of r²SCAN+rVV10's value.", "zero_point_term_to_add_eV": {"r²SCAN+rVV10": -0.14}}, {"quantity": "adsorption energy", "definition": "The energy of the adsorbed complex less that of the reactants apart. It's negative where the gas binds, before it reacts. Only places near the reacting sites were searched.", "eV": {"r²SCAN+rVV10": -0.49, "HSE06-D3(BJ)": -0.54, "rev-vdW-DF2": -0.37, "RPBE": 0.19}, "agreement": "The slab's 3 methods with dispersion agree on the sign, and span 0.17 eV, or 35% of r²SCAN+rVV10's value. RPBE, without dispersion, has the opposite sign to r²SCAN+rVV10.", "zero_point_term_to_add_eV": {"r²SCAN+rVV10": 0.0}}, {"quantity": "reaction energy", "definition": "The energy of the path's end less that of the reactants apart. It's negative where the step releases energy. The product is the minimum in which this path ends, and may not be the lowest.", "eV": {"r²SCAN+rVV10": -2.58, "HSE06-D3(BJ)": -2.81, "rev-vdW-DF2": -2.37, "RPBE": -1.93}, "agreement": "The slab's 3 methods with dispersion agree on the sign, and span 0.44 eV, or 17% of r²SCAN+rVV10's value. RPBE, without dispersion, has the same sign as r²SCAN+rVV10.", "zero_point_term_to_add_eV": {"r²SCAN+rVV10": 0.05}}], "rate_constants": {"about": "log₁₀ of rates in s⁻¹ over one saddle at one site, by harmonic transition-state theory. Each takes its method's energies, and r²SCAN+rVV10's quantum vibrations of the atoms that the zero-point terms cover, with those under 50 cm⁻¹ raised to that. The spread is that of the methods with dispersion. It isn't the whole error, since tunnelling, other paths, anharmonic motion and the other atoms' entropy are left out. None is given where a barrier is too low for the theory, or from a molecule that the method binds by under 3kT. They haven't been checked against measurements, and aren't rates of growth or etching.", "tables": [{"of": "From the gas over the saddle. It's for a free site and an ideal gas at 1 Torr, and holds while adsorbed molecules mostly desorb again. None is given where they would mostly fill the site.", "rates": [{"celsius": 700, "log10_per_second": {"r²SCAN+rVV10": -1.3, "HSE06-D3(BJ)": -0.9, "rev-vdW-DF2": -1.6, "RPBE": -5.7}, "spread_in_decades": 0.7}, {"celsius": 900, "log10_per_second": {"r²SCAN+rVV10": -0.7, "HSE06-D3(BJ)": -0.3, "rev-vdW-DF2": -0.9, "RPBE": -4.3}, "spread_in_decades": 0.6}, {"celsius": 1100, "log10_per_second": {"r²SCAN+rVV10": -0.2, "HSE06-D3(BJ)": 0.1, "rev-vdW-DF2": -0.4, "RPBE": -3.3}, "spread_in_decades": 0.5}]}, {"of": "From the adsorbed complex over the saddle. The molecule can desorb instead, so this doesn't rank gases by how readily they react.", "rates": [{"celsius": 700, "log10_per_second": {"r²SCAN+rVV10": 7.1, "HSE06-D3(BJ)": 7.2, "rev-vdW-DF2": 7.4, "RPBE": null}, "spread_in_decades": 0.3}, {"celsius": 900, "log10_per_second": {"r²SCAN+rVV10": 8.0, "HSE06-D3(BJ)": 8.1, "rev-vdW-DF2": 8.3, "RPBE": null}, "spread_in_decades": 0.3}, {"celsius": 1100, "log10_per_second": {"r²SCAN+rVV10": 8.7, "HSE06-D3(BJ)": 8.7, "rev-vdW-DF2": 8.9, "RPBE": null}, "spread_in_decades": 0.2}]}, {"of": "Backwards from the path's end over the saddle.", "rates": [{"celsius": 700, "log10_per_second": {"r²SCAN+rVV10": -3.0, "HSE06-D3(BJ)": -3.8, "rev-vdW-DF2": -2.2, "RPBE": -4.1}, "spread_in_decades": 1.6}, {"celsius": 900, "log10_per_second": {"r²SCAN+rVV10": -0.3, "HSE06-D3(BJ)": -1.0, "rev-vdW-DF2": 0.3, "RPBE": -1.2}, "spread_in_decades": 1.3}, {"celsius": 1100, "log10_per_second": {"r²SCAN+rVV10": 1.6, "HSE06-D3(BJ)": 1.1, "rev-vdW-DF2": 2.2, "RPBE": 0.9}, "spread_in_decades": 1.1}]}]}, "states": {"about": "All of these are r²SCAN+rVV10's, unless a key names another method. An atom's number is its place in the cell, and a bonded neighbour is any atom within about 1.3 times the sum of the covalent radii, which at a saddle can be a mere contact. Energies count from the surface before the step, with any arriving gas far away. An imaginary wavenumber is from DFT's curvature along a direction that the optimiser's model gave, so its size is a lower limit. A slab's gap and edges are those of the whole thin slab at its k-points, surface states and underside included, so they aren't the material's own. Those points omit Γ, so they can overstate even the slab's gap, and serve only to compare states. Where a molecule has no bound empty level, its LUMO is a state of its box. The dipole is the whole cell's, and is positive where its positive end is on top.", "in_order": [{"state": "the surface before the step", "is": "a minimum", "bonded_neighbours_Å": {"N4": "Ga16 1.85, Ga13 1.85, Ga18 1.85", "Ga119": "N5 1.95, N8 1.95, N10 1.95"}, "bader_charges_e": {"N4": -1.61, "Ga119": 1.39}, "gap_eV": {"r²SCAN+rVV10": 1.23, "HSE06-D3(BJ)": 1.93}, "band_edges_from_the_vacuum_eV": {"r²SCAN+rVV10": {"highest_filled": -5.01, "lowest_empty": -3.78}, "HSE06-D3(BJ)": {"highest_filled": -5.23, "lowest_empty": -3.3}}, "dipole_e_Å": -0.21}, {"state": "the arriving gas", "is": "a molecule of C₃H₈", "lengths_Å": {"C121–H130": 1.09}, "bonded_neighbours_Å": {"C121": "H130 1.09, H131 1.09, C126 1.52, C122 1.52", "H130": "C121 1.09"}, "bader_charges_e": {"C121": 0.09, "H130": -0.03}, "homo_lumo_gap_eV": {"r²SCAN+rVV10": 7.92, "HSE06-D3(BJ)": 8.3}}, {"state": "the adsorbed complex", "is": "a minimum off the path, the lowest that was found with the gas whole, which may lie at another site", "energy_eV": -0.49, "lengths_Å": {"C121–H130": 1.09, "H131–Ga119": 2.01, "C121–Ga119": 3.0}, "bonded_neighbours_Å": {"Ga119": "N5 1.96, N10 1.96, N8 1.96", "C121": "H130 1.09, H131 1.13, C126 1.52, C122 1.52", "H130": "C121 1.09", "H131": "C121 1.13"}, "bader_charges_e": {"Ga119": 1.47, "C121": 0.07, "H130": 0.0, "H131": -0.13, "sum over the atoms from the gas": 0.03}, "gap_eV": {"r²SCAN+rVV10": 1.23, "HSE06-D3(BJ)": 1.94}, "dipole_e_Å": 0.01}, {"state": "the path's start", "is": "a minimum", "energy_eV": -0.41, "lengths_Å": {"C121–Ga119": 2.79, "H130–N4": 2.44, "C121–H130": 1.1}}, {"state": "the saddle", "is": "a saddle", "energy_eV": 0.62, "lengths_Å": {"C121–Ga119": 2.31, "H130–N4": 1.39, "C121–H130": 1.43}, "angles_deg": {"H130–C121–Ga119": 78, "C121–H130–N4": 172}, "imaginary_wavenumber_per_cm": 1499, "bonded_neighbours_Å": {"N4": "Ga18 1.90, Ga13 1.90, Ga16 1.90", "Ga119": "N5 1.95, N8 1.95, N10 2.18, C121 2.31", "C121": "H131 1.13, C126 1.53, C122 1.53, Ga119 2.31", "H130": "none"}, "bader_charges_e": {"N4": -1.56, "Ga119": 1.5, "C121": -0.31, "H130": 0.37, "sum over the atoms from the gas": -0.01}, "gap_eV": {"r²SCAN+rVV10": 1.15, "HSE06-D3(BJ)": 1.88}, "dipole_e_Å": -0.11}, {"state": "the path's end", "is": "a minimum", "energy_eV": -2.58, "lengths_Å": {"C121–Ga119": 1.97, "H130–N4": 1.02, "C121–H130": 4.16}, "bonded_neighbours_Å": {"N4": "H130 1.02, Ga13 1.92, Ga16 1.92, Ga18 1.95", "Ga119": "C121 1.97, N10 2.04, N5 2.10, N8 2.10", "C121": "H131 1.09, C122 1.53, C126 1.53, Ga119 1.97", "H130": "N4 1.02"}, "bader_charges_e": {"N4": -1.48, "Ga119": 1.49, "C121": -0.28, "H130": 0.37, "sum over the atoms from the gas": 0.03}, "gap_eV": {"r²SCAN+rVV10": 1.09, "HSE06-D3(BJ)": 1.81}, "dipole_e_Å": -0.21}]}, "structures": {"about": "Positions in Å of the reacting groups and the atoms that hold them, with the vacuum along +z. The slab is periodic in its plane, so two bonded atoms may be printed a cell apart. The minima and saddles are r²SCAN+rVV10's.", "the path's start": "N4 4.58 1.60 16.65; N5 1.90 3.28 16.71; N8 4.47 4.76 16.71; N10 1.90 6.24 16.74; Ga13 3.73 0.11 15.96; Ga16 6.30 1.59 15.96; Ga18 3.72 3.08 15.93; Ga119 2.76 4.74 17.67; C121 3.72 3.10 19.72; C122 2.82 2.10 20.42; H123 3.33 1.14 20.49; H124 2.57 2.42 21.44; H125 1.89 1.95 19.87; C126 5.03 3.39 20.42; H127 4.88 3.77 21.44; H128 5.62 2.47 20.49; H129 5.62 4.12 19.87; H130 3.93 2.73 18.71; H131 3.15 4.07 19.64", "the saddle": "N4 4.53 1.69 16.71; N5 1.90 3.24 16.63; N8 4.50 4.74 16.63; N10 1.94 6.17 16.82; Ga13 3.72 0.12 16.00; Ga16 6.29 1.60 16.00; Ga18 3.70 3.13 15.79; Ga119 2.92 4.47 17.76; C121 3.84 2.88 19.17; C122 3.06 1.68 19.69; H123 3.56 0.76 19.35; H124 3.01 1.65 20.78; H125 2.04 1.65 19.29; C126 5.27 2.96 19.69; H127 5.32 2.98 20.78; H128 5.81 2.07 19.35; H129 5.80 3.83 19.30; H130 4.15 2.35 17.87; H131 3.33 3.76 19.67", "the path's end": "N4 4.58 1.60 16.57; N5 1.90 3.28 16.75; N8 4.46 4.76 16.75; N10 1.90 6.24 16.75; Ga13 3.69 0.04 15.91; Ga16 6.38 1.59 15.91; Ga18 3.65 3.20 15.94; Ga119 2.73 4.80 17.93; C121 2.84 4.61 19.88; C122 2.12 3.33 20.32; H123 2.59 2.45 19.88; H124 2.15 3.22 21.41; H125 1.07 3.33 20.01; C126 4.31 4.60 20.32; H127 4.39 4.52 21.41; H128 4.85 3.76 19.88; H129 4.83 5.51 20.01; H130 4.58 1.60 17.58; H131 2.34 5.48 20.32"}, "run_times": ["relaxations with the learned potential PET-MAD and D3(BJ) (120 atoms): 26 s on 8 vCPUs (Intel Xeon).", "search for the step's paths with the learned potential PET-MAD and D3(BJ) (131 atoms): 2,153 s on 16 vCPUs (Intel Xeon).", "r²SCAN+rVV10 relaxation in our DFT code, with the learned potential PET-MAD choosing the steps, 4 runs (120 to 131 atoms): 55 to 288 s each on 16 vCPUs (AMD EPYC, Intel Xeon).", "r²SCAN+rVV10 single point in our DFT code, with a search for lower electronic states, 7 runs (120 to 131 atoms): 122 to 462 s each on 16 vCPUs (AMD EPYC, Intel Xeon, Intel Xeon 6975P-C).", "r²SCAN+rVV10 relaxation of a molecule in our DFT code, with the learned potential PET-MAD choosing the steps (11 atoms): 15 s on 8 vCPUs (AMD EPYC).", "r²SCAN+rVV10 single point of a molecule in our DFT code, with a search for lower electronic states (11 atoms): 20 s on 8 vCPUs (AMD EPYC).", "r²SCAN+rVV10 search for saddles and their ends in our DFT code, with the learned potential PET-MAD choosing the steps (131 atoms): 1,448 s on 16 vCPUs (AMD EPYC).", "rev-vdW-DF2 single point of a molecule in our DFT code, with a search for lower electronic states (11 atoms): 13 s on 8 vCPUs (AMD EPYC).", "RPBE single point of a molecule in our DFT code, with a search for lower electronic states (11 atoms): 7 s on 8 vCPUs (AMD EPYC).", "HSE06-D3(BJ) single point of a molecule in our DFT code, with a search for lower electronic states (11 atoms): 15 s on 8 vCPUs (AMD EPYC).", "rev-vdW-DF2 single point in our DFT code, with a search for lower electronic states (120 atoms): 91 s on 16 vCPUs (AMD EPYC).", "RPBE single point in our DFT code, with a search for lower electronic states (120 atoms): 56 s on 16 vCPUs (AMD EPYC).", "HSE06-D3(BJ) single point in our DFT code, with a search for lower electronic states (120 atoms): 28 s on one H200.", "rev-vdW-DF2 single points on 3 structures in our DFT code, with a search for lower electronic states (131 atoms): 780 s on 16 vCPUs (Intel Xeon 6975P-C).", "RPBE single points on 3 structures in our DFT code, with a search for lower electronic states (131 atoms): 584 s on 16 vCPUs (Intel Xeon).", "HSE06-D3(BJ) single points on 3 structures in our DFT code, with a search for lower electronic states (131 atoms): 70 s on one H100.", "r²SCAN+rVV10 force constants by finite differences in our DFT code, 4 runs (120 to 131 atoms): 1,573 to 2,775 s each on 16 vCPUs (AMD EPYC 9755, Intel Xeon).", "r²SCAN+rVV10 force constants by finite differences in our DFT code (11 atoms): 126 s on 8 vCPUs (AMD EPYC)."]}